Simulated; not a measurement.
{"formula": "CaSbO3", "space_group": "R3", "property": "piezoelectric response", "method": {"name": "r²SCAN, from the Berry phases and stresses of strained cells, the Born charges and the vibrations at Γ, at 0 K", "program": "dft", "known_error": "In our tests of r²SCAN on three crystals like wurtzite, d₃₃ was 2 to 20% from the measured one, and a soft crystal's coefficients, or those whose electrons' and atoms' parts largely cancel, can be much further off."}, "notes": ["The values leave out spin–orbit coupling.", "The remaining notes are on the crystal's structure and ground state.", "The gap in r²SCAN is typically 20 to 30% too narrow, by our tests."], "caution": "Some of these results are doubtful; see the notes after them.", "values": {"largest_longitudinal_e_C_per_m2": null, "largest_longitudinal_d_pC_per_N": null, "largest_shear_d_pC_per_N": null, "size_of_hydrostatic_d_pC_per_N": null, "largest_longitudinal_g_mV_m_per_N": null, "largest_thickness_coupling_k2_percent": null, "largest_shear_thickness_coupling_k2_percent": null, "largest_clamped_film_e31f_C_per_m2": null, "largest_harvesting_figure_GPa": null, "e_C_per_m2": null, "d_pC_per_N": null}, "structure": {"cell": {"a": 5.702, "c": 14.846}, "sites": [["Ca", "3a", 0, 0, 0], ["Ca", "3a", 0, 0, 0.2727], ["Sb", "3a", 0, 0, 0.4851], ["Sb", "3a", 0, 0, 0.784], ["O", "9b", 0.0703, 0.7327, 0.5519], ["O", "9b", 0.0801, 0.3774, 0.069]], "relaxed_in": "r²SCAN", "starting_structure": "a calculated one from the Open Quantum Materials Database"}, "ground_state": {"method": "r²SCAN", "program": "dft", "energy_above_hull_meV_per_atom": 136, "magnetic_order": "none"}, "notes_on_the_results": {"notes": ["No reliable coefficients were found. The lowest vibration at Γ has a frequency of 31i cm⁻¹, which is within its error of zero, so the calculation can't tell whether the crystal would distort. That vibration's kinetic energy is 51% O and 44% Sb."]}, "run_times": {"this_property": ["r²SCAN DFPT Γ-point phonons, permittivity and Born charges with their ground state (10 atoms, 5×5×5 k-mesh, further k-points of its own for the field's response): 30 s on 16 vCPUs (Intel Xeon)."]}}